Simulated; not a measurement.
{"formula": "TcH2Br6", "space_group": "C2/c", "property": "effective masses", "method": {"name": "r²SCAN+rVV10 without spin–orbit coupling or phonons, as the bare bands' conductivity masses, averaged over each edge's carriers at 300 K", "program": "The DFT code and BoltzTraP2 26.3.1"}, "notes": ["A carrier's mass is the harmonic mean over directions.", "The distance to the next band is the least at one k-point, among the states within 0.1 eV of the edge.", "The masses are averaged over magnetic domains.", "The moments are held in their order, which a real crystal may have lost at 300 K. Another order, even of nearly the same energy, can halve or double a heavy mass.", "Values are capped at 50 mₑ. A heavier mass is only rough, and the interpolation's noise can make it far too light.", "The remaining notes are on the crystal's structure and ground state.", "Without a U, the gap in r²SCAN+rVV10 of a compound with moments on an open d shell can be several times too narrow.", "r²SCAN+rVV10 can choose the wrong magnetic order, or give one to a crystal that really has none."], "caution": "Some of these results are doubtful; see the notes after them.", "structure": {"cell": {"a": 13.006, "b": 11.528, "c": 6.305, "beta": 97.81}, "sites": [["Tc", "4e", 0, 0.093, 0.25], ["H", "8f", 0.1251, 0.4774, 0.8021], ["Br", "8f", 0.1111, 0.0738, 0.6103], ["Br", "8f", 0.1165, 0.2351, 0.1337], ["Br", "8f", 0.1277, 0.406, 0.6141]], "relaxed_in": "r²SCAN+rVV10", "starting_structure": "a calculated one from the Alexandria database"}, "values": {"electron_mass_mₑ": 23, "electron_masses_by_direction_mₑ": {"at 2° from c": 11, "along b": 41, "at 2° from the normal to the bc plane": "over 50"}, "electron_density_of_states_mass_mₑ": 14, "effective_density_of_conduction_states_at_300_K_per_cm3": 1.3e+21, "distance_to_the_next_conduction_band_of_its_spin_eV": 0.0, "hole_mass_mₑ": 19, "hole_masses_by_direction_mₑ": {"along [10−1]": 12, "along b": 23, "at 25° from the normal to the ab plane": 31}, "hole_density_of_states_mass_mₑ": 11, "effective_density_of_valence_states_at_300_K_per_cm3": 9.2e+20, "distance_to_the_next_valence_band_of_its_spin_eV": 0.0}, "ground_state": {"method": "r²SCAN+rVV10", "program": "dft", "energy_above_hull_meV_per_atom": 15, "magnetic_order": "antiferromagnetic"}, "notes_on_the_results": {"notes": ["Electrons: 10.7 mₑ at 2° from c, 41.1 along b and 64 at 2° from the normal to the bc plane, with a harmonic mean of 22.5. Their density-of-states mass, with all bands and valleys, is 13.9 mₑ. At the edge's own wavevector, the next band of its spin lies 0.03 eV higher. Among the states within 0.1 eV of the edge, that vertical distance falls to zero.", "The magnetic cell is twice as large as the crystal's primitive cell. That folds the bands, so the next band can be the same one, brought from another wavevector."], "on_the_method": {"known_error": "We have no test on magnets or on bands as narrow as its electrons' and holes', whose masses depend strongly on the functional, and whose real carriers often hop as small polarons."}}, "run_times": {"this_property": ["r²SCAN+rVV10 single point with band energies, 8 runs (36 atoms, 54 k-points, spin-polarised): from 49 s (bands at 2 k-points) to 8.3 min (bands at 160 k-points) on 16 vCPUs, summing to 28 min.", "BoltzTraP2, band interpolation and Boltzmann transport (36 atoms, 30 bands, 297 irreducible k-points): 6 s on 4 vCPUs (AMD EPYC).", "Together these used 7.6 vCPU-hours."]}}